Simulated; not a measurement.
{"formula": "YIr3Cu2", "space_group": "P6/mmm", "property": "orbital make-up of the electronic states", "method": {"name": "r²SCAN, with Löwdin's projections of the states", "program": "our DFT code", "known_error": "In our tests on 61 crystals, our DFT code and VASP agreed within 0.05 eV on a centre and 1 point on a share nine times in ten, but another choice of orbitals often changes a share by 10 to 60% of itself, and typically moves a centre by 0.1 eV, or by 0.3 for an early metal's d and 0.7 for a metal's p."}, "notes": ["Our DFT code projects the states on free atoms' orbitals, made orthogonal by Löwdin's method, and our own script averages over energy, so counts and shares are approximate.", "A shell's centre is the mean energy of the middle 80% of its filled states, over all its element's atoms, and its marks are the means around their 10% and 90% points. Its count includes its share of the bonds, so a formally empty shell has one too.", "Energies are from the Fermi level, and states are counted down to −12 eV, or −17 for Y 4d. A shell may have gaps between its marks, so its centre is a mean and needn't be a level. Weight in a distant band can pull a mark far out, and the centre too.", "Densities of states are of both spins, and are converged to about 5%, except beside narrow peaks and in dips. Those at the Fermi level are averaged over about 0.1 eV, so beside a steep edge they take in its tail.", "The rest of the states lies in shells that aren't named, such as most elements' outer s, or in no orbital, as between the atoms. Most metals' empty p shells aren't projected on, so their neighbours' counts and shares take in part of that weight.", "The d shell of Y is wide enough to take in part of the neighbours' states, so its weight in the filled states and at the Fermi level can be too high.", "These states are calculated without spin–orbit coupling, which would split Ir 5d."], "caution": "The crystal's structure or ground state is in some doubt; see the notes after the results.", "structure": {"cell": {"a": 5.251, "c": 4.044}, "sites": [["Y", "1a", 0, 0, 0], ["Ir", "3g", 0.5, 0, 0.5], ["Cu", "2c", "1/3", "2/3", 0]], "relaxed_in": "r²SCAN", "starting_structure": "a calculated one from the Alexandria database"}, "values": {"filled_shells": {"Y 4d": {"electrons_per_atom": 2.0, "centre_eV": -3.06, "lower_mark_eV": -5.9, "upper_mark_eV": -1.0}, "Ir 5d": {"electrons_per_atom": 8.1, "centre_eV": -3.11, "lower_mark_eV": -5.7, "upper_mark_eV": -0.7}, "Cu 3d": {"electrons_per_atom": 9.6, "centre_eV": -3.47, "lower_mark_eV": -5.0, "upper_mark_eV": -1.9}}, "states_at_the_fermi_level_per_eV_per_atom": 0.6, "mean_states_per_eV_per_atom_in_ranges_from_the_fermi_level": {"−1.5 to 0 eV": 0.88, "−0.3 to 0 eV": 0.66, "0 to 0.3 eV": 0.69, "0 to 1.5 eV": 0.58}, "shares_at_the_fermi_level_percent": {"Ir 5d": 75, "Cu 3d": 11, "Y 4d": 4, "the rest": 10}, "states_at_the_fermi_level_per_eV_per_atom_of_its_element": {"Y 4d": 0.14, "Ir 5d": 0.9, "Cu 3d": 0.2}}, "ground_state": {"method": "r²SCAN", "program": "our DFT code", "energy_above_hull_meV_per_atom": 107, "magnetic_order": "antiferromagnetic", "kind_of_order_is_decided_in_this_method": false}, "notes_on_the_results": {"notes": ["Within 1.5 eV of the Fermi level the density of states, per eV and atom and averaged over about 0.1 eV, is highest (1.13) at the lower end of that range. Within 1.5 eV of the Fermi level it is lowest (0.27) at +1.15 eV.", "The remaining notes are on the crystal's structure and ground state.", "The magnetic order is undecided, since the lowest states are too close to rank with confidence. Only some starts reach its moments, and DFT often gives such a metal moments that the real one lacks, so this one's may not be real.", "The moments vanish in a run with spin–orbit coupling, so the magnetic order that is given may exist only without it."]}, "run_times": {"this_property": ["Our DFT code, r²SCAN single point with density of states (12 atoms, 320 k-points, 1,800-point k-mesh for the density of states, spin-polarised): 40 s on 16 vCPUs (Intel Xeon)."]}}